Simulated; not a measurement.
{"formula": "La2ScIr4As3", "space_group": "P-4m2", "property": "electric field gradients and quadrupole couplings", "method": {"name": "r²SCAN", "program": "dft", "known_error": "These runs use's own PAW data, which differ from the ground state's."}, "notes": ["The gradients are for atoms at rest. Vzz is the tensor's principal value of largest size. A coupling is the size of eQVzz/h, for the isotope's tabulated quadrupole moment Q (Stone, IAEA, INDC(NDS)-0833, 2021). A site's number counts its element's sites in the structure's order.", "Spin–orbit coupling is left out, which can move the gradients at and beside Ir. In our tests it moved some heavy elements' by next to nothing, and Bi's in Bi₂Se₃ by over half."], "caution": "Some of these results are doubtful; see the notes after them.", "structure": {"cell": {"a": 4.15, "c": 11.075}, "sites": [["La", "2g", 0, 0.5, 0.2625], ["Sc", "1a", 0, 0, 0], ["Ir", "1c", 0.5, 0.5, 0.5], ["Ir", "1d", 0, 0, 0.5], ["Ir", "2g", 0, 0.5, 0.8517], ["As", "1b", 0.5, 0.5, 0], ["As", "2g", 0, 0.5, 0.6297]], "relaxed_in": "r²SCAN", "starting_structure": "a calculated one from the Alexandria database"}, "values": {"sites": {"La": {"Vzz_1e21_V_per_m2": 4.67, "asymmetry": 0.07, "isotope": "139La", "quadrupole_coupling_size_MHz": 23.3, "highest_NQR_line_MHz": 4.99}, "Sc": {"Vzz_1e21_V_per_m2": 0.58, "asymmetry": 0.0, "isotope": "45Sc", "quadrupole_coupling_size_MHz": 3.11, "highest_NQR_line_MHz": 0.666}, "Ir1": {"Vzz_1e21_V_per_m2": -15.5, "asymmetry": 0.0, "Vzz_axis": "along c", "isotope": "191Ir", "quadrupole_coupling_size_MHz": 305, "highest_NQR_line_MHz": 153}, "Ir2": {"Vzz_1e21_V_per_m2": -7.31, "asymmetry": 0.0, "Vzz_axis": "along c", "isotope": "191Ir", "quadrupole_coupling_size_MHz": 144, "highest_NQR_line_MHz": 72.1}, "Ir3": {"Vzz_1e21_V_per_m2": 41.4, "asymmetry": 0.08, "Vzz_axis": "at right angles to c", "isotope": "191Ir", "quadrupole_coupling_size_MHz": 817, "highest_NQR_line_MHz": 409}, "As1": {"Vzz_1e21_V_per_m2": 6.07, "asymmetry": 0.0, "isotope": "75As", "quadrupole_coupling_size_MHz": 45.6, "highest_NQR_line_MHz": 22.8}, "As2": {"Vzz_1e21_V_per_m2": -3.53, "asymmetry": 0.8, "isotope": "75As", "quadrupole_coupling_size_MHz": 26.6, "highest_NQR_line_MHz": 14.6}}}, "ground_state": {"method": "r²SCAN", "program": "dft", "energy_above_hull_meV_per_atom": 134, "magnetic_order": "none"}, "notes_on_the_results": {"notes": ["By Löwdin's projections in the DFT code, Ir1's d orbitals hold 8.08 electrons, and dxy + dx²−y² − (dxz + dyz)/2 − dz² is −0.17, with z along the axis of Vzz; Ir2's d orbitals hold 8.06 electrons, and dxy + dx²−y² − (dxz + dyz)/2 − dz² is −0.10, with z along the axis of Vzz; Ir3's d orbitals hold 8.19 electrons, and dxy + dx²−y² − (dxz + dyz)/2 − dz² is −0.02, with z along the axis of Vzz. These counts move charge from anions to cations, so they compare only between sites with like neighbours, and to about 0.03 electron. A positive imbalance makes Vzz more positive, but uneven p orbitals, which aren't counted, often outweigh it.", "The gradient at Ir1, Ir2 and Ir3 is less sure than the known error says.", "At La, Sc, As1 and As2, a coarser mesh of k-points may change the gradient by up to a quarter, or by 0.04 × 10²¹ V/m² where it is small."]}, "run_times": {"this_property": ["r²SCAN single point with electric field gradients (10 atoms, 1,960 k-points): 2.2 min on 4 vCPUs (Intel Xeon).", "r²SCAN single point with electric field gradients on a coarser k-mesh as a check (10 atoms, 968 k-points): 82 s on 4 vCPUs (Intel Xeon).", "r²SCAN single point (10 atoms, 432 k-points): 45 s on 4 vCPUs (AMD EPYC).", "Together these used 17 vCPU-minutes."]}}